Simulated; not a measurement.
{"formula": "C10H9NO3", "space_group": "P-1", "property": "orbital make-up of the electronic states", "method": {"name": "r²SCAN+rVV10, with Löwdin's projections of the states", "program": "our DFT code", "known_error": "In our tests on 61 crystals, our DFT code and VASP agreed within 0.05 eV on a centre and 1 point on a share nine times in ten, but another choice of orbitals often changes a share by 10 to 60% of itself, and typically moves a centre by 0.1 eV, or by 0.3 for an early metal's d and 0.7 for a metal's p."}, "notes": ["Our DFT code projects the states on free atoms' orbitals, made orthogonal by Löwdin's method, and our own script averages over energy, so counts and shares are approximate.", "A shell's centre is the mean energy of the middle 80% of its filled states, over all its element's atoms, and its marks are the means around their 10% and 90% points. Its count includes its share of the bonds, so a formally empty shell has one too.", "What a shell has below the lowest energy that is counted, as in the 2s bands of N, O and F, is left out, so its count can be short.", "Energies are from the valence-band top, and states are counted down to −12 eV. A shell may have gaps between its marks, so its centre is a mean and needn't be a level. Weight in a distant band can pull a mark far out, and the centre too.", "The shares of the highest filled and the lowest empty state are means over any states that are degenerate with them. Those within 0.3 eV can differ, since a flatter band nearby can outweigh that state.", "The rest of the states lies in shells that aren't named, such as most elements' outer s, or in no orbital, as between the atoms.", "The remaining notes are on the crystal's structure and ground state.", "In a crystal of molecules, the gap in r²SCAN+rVV10 was typically 35 to 45% narrower than by G₀W₀ in our tests."], "structure": {"cell": {"a": 5.9, "b": 7.273, "c": 10.082, "alpha": 96.87, "beta": 95.84, "gamma": 101.8}, "sites": [["C", "2i", 0.0456, 0.0142, 0.2949], ["C", "2i", 0.1093, 0.3188, 0.7592], ["C", "2i", 0.0696, 0.838, 0.2369], ["C", "2i", 0.1285, 0.7649, 0.5915], ["C", "2i", 0.1548, 0.9657, 0.648], ["C", "2i", 0.2117, 0.2063, 0.315], ["C", "2i", 0.307, 0.2985, 0.6986], ["C", "2i", 0.2815, 0.2635, 0.1818], ["C", "2i", 0.3333, 0.1208, 0.6432], ["C", "2i", 0.4436, 0.764, 0.9696], ["H", "2i", 0.09, 0.4577, 0.802], ["H", "2i", 0.1534, 0.465, 0.4261], ["H", "2i", 0.2248, 0.82, 0.1926], ["H", "2i", 0.2827, 0.8151, 0.968], ["H", "2i", 0.373, 0.2064, 0.3798], ["H", "2i", 0.4065, 0.6121, 0.9742], ["H", "2i", 0.4409, 0.4229, 0.6931], ["H", "2i", 0.4287, 0.1618, 0.9452], ["H", "2i", 0.4865, 0.1062, 0.5956], ["O", "2i", 0.1834, 0.3531, 0.1106], ["O", "2i", 0.2655, 0.6936, 0.5278], ["O", "2i", 0.4698, 0.1975, 0.1553], ["N", "2i", 0.0794, 0.329, 0.3799]], "relaxed_in": "r²SCAN+rVV10", "starting_structure": "a measured one from the Crystallography Open Database"}, "values": {"filled_shells": {"C 2p": {"electrons_per_atom": 2.6, "centre_eV": -4.6, "lower_mark_eV": -8.7, "upper_mark_eV": -0.7}, "H 1s": {"electrons_per_atom": 0.6, "centre_eV": -5.22, "lower_mark_eV": -9.1, "upper_mark_eV": -2.4}, "O 2p": {"electrons_per_atom": 4.5, "centre_eV": -3.37, "lower_mark_eV": -7.1, "upper_mark_eV": -0.5}, "N 2p": {"electrons_per_atom": 3.7, "centre_eV": -4.55, "lower_mark_eV": -9.3, "upper_mark_eV": -0.3}}, "shares_within_0.3_eV_of_the_valence_band_top_percent": {"C 2p": 51, "O 2p": 28, "N 2p": 17, "H 1s": 2, "the rest": 2}, "shares_within_0.3_eV_of_the_conduction_band_bottom_percent": {"C 2p": 76, "O 2p": 9, "N 2p": 8, "H 1s": 2, "the rest": 5}, "shares_of_the_highest_filled_state_percent": {"C 2p": 39, "O 2p": 30, "N 2p": 25, "H 1s": 3, "the rest": 3}, "shares_of_the_lowest_empty_state_percent": {"C 2p": 74, "O 2p": 9, "N 2p": 8, "H 1s": 3, "the rest": 5}}, "ground_state": {"method": "r²SCAN+rVV10", "program": "our DFT code", "energy_above_hull_meV_per_atom": 195, "magnetic_order": "none"}, "notes_on_the_results": {"notes": ["The remaining notes are on the crystal's structure and ground state.", "Its volume ends 7% smaller than in the measured structure from which it began. The calculation leaves out thermal and zero-point expansion."]}, "run_times": {"this_property": ["Our DFT code, r²SCAN+rVV10 single point with density of states (46 atoms, 60 k-points, 480-point k-mesh for the density of states): 81 s on 16 vCPUs (Intel Xeon)."]}}